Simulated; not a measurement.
{"formula": "Ca3Pd8In", "space_group": "R3m", "property": "optical response and colour of a metal", "method": {"name": "r²SCAN", "program": "dft", "known_error": "In our tests on 21 metals, its reflectance near 633 nm missed the measured one by 4 percentage points in the median, but by 19 to 28 in copper, TiN and AuAl₂, and in an earlier test by 38 in VN."}, "notes": ["The spectrum is that of independent particles, without local fields or spin–orbit coupling. The free electrons' damping isn't calculated, but taken as 0.1 eV. The transitions between bands are smeared by 0.1 eV, and their lifetimes, which would smooth peaks and dips, are left out.", "A reflectance is a flat surface's at normal incidence, and the colour is that of its mirror reflection in daylight. They and ε are means over polarisations. The film is free-standing and has that mean ε, and the sunlight is AM1.5G. The sphere is far smaller than the wavelength, and a value for a range is a mean over photon energy.", "The lowest plasmon is taken as the first energy at which ε₁ rises through zero with an ε₂ under 2, or under 5 if that zero is sharp. The strongest peak of energy loss can lie far higher. Over 8 eV ε₁ often grazes zero, so the plasmon can be many eV wide, and another zero could have counted. Its energy hasn't been tested against measurement."], "values": {"unscreened_plasma_energy_of_free_electrons_eV": 3.19, "least_unscreened_plasma_energy_over_polarisations_eV": 2.84, "polarisation_of_plasmon_and_onset": "across c", "lowest_plasmon_eV": 8.94, "interband_onset_eV": null, "reflectance_percent": {"450 nm": 55, "550 nm": 56, "633 nm": 62, "650 nm": 63}, "permittivity_at_633_nm": {"ε1": -7.9, "ε2": 16}, "interband_ε2": {"0.5 eV": 51, "0.75 eV": 64, "1 eV": 55, "1.25 eV": 43, "1.5 eV": 30, "2 eV": 15, "3 eV": 9.7, "5 eV": 5.7}, "plasmonic_quality_−ε1/ε2_at_633_nm": 0.51, "colour_CIELAB": {"L*": 80, "a*": 2, "b*": 2, "C*": 3}, "sunlight_absorbed_by_an_opaque_piece_percent": 36, "daylight_through_a_10_nm_film_percent": 29, "width_of_hyperbolic_range_eV": 0.0, "absorption_of_a_small_sphere_in_water_um2_per_um3": {"400 to 700 nm": 20, "700 to 1350 nm": 4.0}, "mean_interband_ε2_from_800_to_2500_nm": 50}, "structure": {"cell": {"a": 5.383, "c": 26.436}, "sites": [["Ca", "3a", 0, 0, 0], ["Ca", "3a", 0, 0, 0.1276], ["Ca", "3a", 0, 0, 0.5071], ["Pd", "3a", 0, 0, 0.3153], ["Pd", "3a", 0, 0, 0.8156], ["Pd", "9b", 0.1665, 0.8335, 0.8996], ["Pd", "9b", 0.1676, 0.8324, 0.3982], ["In", "3a", 0, 0, 0.6295]], "relaxed_in": "r²SCAN", "starting_structure": "a calculated one from the Alexandria database"}, "ground_state": {"method": "r²SCAN", "program": "dft", "energy_above_hull_meV_per_atom": 37, "magnetic_order": "none"}, "notes_on_the_results": {"notes": ["The free electrons' plasma energy is 3.19 eV (3.4 across c and 2.8 along c). The plasmon is given for light polarised across c, where the crystal conducts best. That polarisation's ε₁ first rises through zero at 0.48 eV, but with an ε₂ of 54 that is too damped to count as a plasmon. The lowest zero that is sharp, or has little loss, is the plasmon at 8.94 eV.", "Up to 8 eV, the mean ε₂ of the transitions between bands has a local peak of 64 at 0.8 eV. For light polarised across c, the ε₂ of the transitions between bands is already over 1 at 0.3 eV, the lowest energy that is looked at, so no onset is given. A clear window, in which it stays under 1 just above the plasmon, is looked for only where the plasmon lies under 5 eV.", "The absorption of a small sphere of it in water has no strong, clear peak between 0.5 and 5 eV, but rises to 84 μm² per μm³ by 5 eV. The sphere's plasmon needs ε₁ near −3.5 and a small ε₂.", "From 0.34 eV to 0.48 eV, ε₁ is negative for one polarisation and positive for another. But to count as hyperbolic it has to be larger in size than ε₂ in both, and no such range is 0.05 eV wide. Within that stretch it comes nearest at 0.41 eV, where ε is −17 + 61i across c and 17 + 69i along c."]}, "run_times": {"this_property": ["r²SCAN single point with independent-particle optics (12 atoms, 256 k-points, 215 bands, k·p interpolation between the k-points): 2.6 min on 4 vCPUs (AMD EPYC)."]}}